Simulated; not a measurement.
{"formula": "Eu3As2S8", "space_group": "R-3c", "property": "lattice thermal conductivity", "of": {"temperature_K": 300}, "method": {"name": "the phonons' Boltzmann equation with three-phonon, four-phonon and isotope scattering but none by spins, and wave-like tunnelling between branches, on forces from r²SCAN+rVV10", "program": "The DFT code, phono3py 4.13 and FourPhonon 1.3, with our own scripts for the force constants", "known_error": "In our test of r²SCAN near 300 K on 7 crystals with such strongly damped phonons, it was typically a factor of 1.4 from the measured value, and mostly too low. None of those was a metal or a magnet, or held hydrogen."}, "notes": ["The conductivity is a mean over directions, for the perfect lattice as it is at 0 K, whether or not that survives to this temperature.", "The force constants were fitted to the forces in 54 randomly displaced supercells, without the long-range forces of Born charges, for which the crystal's gap in r²SCAN+rVV10 is too narrow.", "The forces are those of the antiferromagnetic state that was calculated, at 0 K. Heat that the spins carry is left out, and so is their scattering of phonons. That scattering would lower the lattice's part, above all where the spins are disordered. In our test at 300 K, MnF₂, MnO and MnTe, and NiO and Fe₂O₃ with a U, came out at 0.7 to 1.4 times their measured conductivities, but Cr₂O₃ at 3.4 times.", "The strongest bonds set the cubic forces' share, which says little of a loosely held atom.", "The carriers' medians are weighted by the heat that each mode carries, and that of the free path needn't be the product of the other two. These medians follow whichever modes still carry the heat, so more scattering can raise them.", "The carriers' speed along a direction is only its part that way, and the figures that name no direction are of the mean.", "Branches are counted from the lowest at each wavevector.", "The phonons' mesh has 225 wavevectors, and a listed mode's share of the heat is that of all its equivalent wavevectors together. The modes nearest Γ also stand for the longer waves that the mesh misses, so their shares, and those of the lowest frequencies, depend on the mesh. The four-phonon rates are sampled at random, so the lifetime and share of a mode that is scattered mostly that way can be far off.", "Tunnelling between branches is in the conductivity, and is left out of the shares of the heat and of the medians.", "An element's sites are numbered in the order in which the structure lists them.", "The heat capacity and the diffusivity too are the vibrations' alone.", "Wavevectors q are in the reciprocal axes of the conventional cell.", "The remaining notes are on the crystal's structure and ground state.", "r²SCAN can make the volume of a compound of divalent Eu 5% too small.", "r²SCAN puts europium's filled 4f states too high, so the real gap may be much wider than r²SCAN's.", "r²SCAN+rVV10 can choose the wrong magnetic order, or give one to a crystal that really has none."], "caution": "Some of these results are doubtful; see the notes after them.", "structure": {"cell": {"a": 9.078, "c": 27.301}, "sites": [["Eu", "18e", 0.3216, 0, 0.25], ["As", "12c", 0, 0, 0.1599], ["S", "12c", 0, 0, 0.0788], ["S", "36f", 0.0369, 0.2435, 0.6858]], "relaxed_in": "r²SCAN+rVV10", "starting_structure": "a measured one from the Crystallography Open Database"}, "values": {"conductivity_W_per_m_K": 0.42, "conductivity_by_axis_W_per_m_K": {"a": 0.31, "b": 0.31, "c": 0.63}, "isotopically_pure_conductivity_W_per_m_K": 0.42, "conductivity_in_100_nm_grains_W_per_m_K": 0.39, "conductivity_by_axis_within_one_100_nm_grain_W_per_m_K": {"a": 0.3, "b": 0.3, "c": 0.55}, "frequency_below_which_heat_is_carried_in_100_nm_grains_cm-1": {"50%": 36, "90%": 165}, "percent_of_heat_by_the_lowest_three_branches_in_100_nm_grains": 49, "lattice_thermal_diffusivity_mm2_per_s": 0.28, "isochoric_heat_capacity_MJ_per_m3_K": 1.52, "heat_carriers": {"median_free_path_nm": 3.8, "median_speed_km_per_s": 1.5, "median_lifetime_ps": 2.1, "percent_of_heat_capacity_that_carries_half_the_heat": 0.69}, "heat_carriers_along_the_best_direction": {"median_speed_km_per_s": 1.9, "median_lifetime_ps": 3.4, "percent_of_heat_capacity_that_carries_half_the_heat": 0.17}, "heat_carriers_along_the_worst_direction": {"median_speed_km_per_s": 0.94, "median_lifetime_ps": 1.6, "percent_of_heat_capacity_that_carries_half_the_heat": 0.75}, "frequency_below_which_heat_is_carried_cm-1": {"50%": 29, "90%": 126}, "percent_of_heat_by_frequency_cm-1": {"0 to 50": 68, "50 to 100": 20, "100 to 150": 3, "150 to 200": 1, "200 to 250": 1, "250 to 300": 1, "300 to 350": 5, "over 350": 2}, "percent_of_heat_by_branch": {"1": 10, "2": 22, "3": 23, "4": 4, "5": 8, "6": 1, "7 to 78": 32}, "modes_that_carry_the_most_heat": [{"branch": 3, "at": "q = (0, 0, 1/3)", "equivalent_wavevectors": 2, "frequency_cm-1": 16, "speed_km_per_s": 3.9, "lifetime_ps": 46, "percent_of_heat": 14.9}, {"branch": 2, "at": "q = (0, 1/5, 1/3)", "equivalent_wavevectors": 6, "frequency_cm-1": 17, "speed_km_per_s": 2.1, "lifetime_ps": 8.7, "percent_of_heat": 4.9}, {"branch": 2, "at": "q = (1/5, 0, 1/3)", "equivalent_wavevectors": 6, "frequency_cm-1": 17, "speed_km_per_s": 2.2, "lifetime_ps": 7.3, "percent_of_heat": 4.7}, {"branch": 3, "at": "q = (1/5, 0, 0)", "equivalent_wavevectors": 6, "frequency_cm-1": 27, "speed_km_per_s": 2.5, "lifetime_ps": 3.2, "percent_of_heat": 3.0}, {"branch": 2, "at": "q = (1/5, 0, 0)", "equivalent_wavevectors": 6, "frequency_cm-1": 14, "speed_km_per_s": 1.5, "lifetime_ps": 8.2, "percent_of_heat": 2.9}, {"branch": 2, "at": "q = (1/5, 0, 2/3)", "equivalent_wavevectors": 6, "frequency_cm-1": 23, "speed_km_per_s": 1.8, "lifetime_ps": 6.8, "percent_of_heat": 2.2}, {"branch": 5, "at": "q = (1/5, 0, 2/3)", "equivalent_wavevectors": 6, "frequency_cm-1": 37, "speed_km_per_s": 2.8, "lifetime_ps": 2.9, "percent_of_heat": 2.2}, {"branch": 1, "at": "q = (0, 1/5, 1/3)", "equivalent_wavevectors": 6, "frequency_cm-1": 16, "speed_km_per_s": 1.6, "lifetime_ps": 5.0, "percent_of_heat": 1.6}], "heat_capacity_weighted_anharmonic_linewidth_percent_of_frequency": 6.3, "cubic_forces_at_classical_thermal_displacements_percent_of_harmonic": 21, "four_phonon_percent_of_heat_carrying_phonons_scattering": 20, "tunnelling_percent_of_conductivity": 44}, "ground_state": {"method": "r²SCAN+rVV10", "program": "dft", "energy_above_hull_meV_per_atom": 39, "magnetic_order": "antiferromagnetic", "kind_of_order_is_decided_in_this_method": false}, "notes_on_the_results": {"notes": ["The conductivity would be 18% higher without four-phonon scattering, and unchanged in the relaxation-time approximation.", "Our own correction for the longest sound waves, which phono3py's mesh samples poorly, gives 4% of the conductivity.", "The grains' walls are taken to scatter every phonon. The conductivity in grains includes 0.18 W/(m K) of tunnelling, which was calculated again with the walls' scattering added to the modes' widths. The values by axis within one grain include tunnelling.", "Tunnelling isn't calculated again for the mean values without four-phonon scattering and with one isotope of each element, but is held at 0.18 W/(m K).", "By the fitted force constants, the lowest optical mode at Γ is 35 cm⁻¹, moving the atoms mostly perpendicular to c, with 51% of its kinetic energy on Eu, 32% on S (30% on S2) and 18% on As; and the lowest mode of the waves that double the cell, at q = (0, 0, 3/2), is 21 cm⁻¹, moving the atoms mostly perpendicular to c, with 53% of its kinetic energy on Eu, 29% on S (25% on S2) and 18% on As. Under 40 cm⁻¹ the fit can be off by tens of cm⁻¹, and can hide a weak instability. A mode can be low because its atoms are heavy, so these shares needn't show which atom is held most loosely.", "At 300 K its phonons are strongly damped. Heat then also shifts their frequencies, which is left out, and can change the value by a third or more.", "A separate calculation of its harmonic spectrum, by frozen waves, found no imaginary mode at its own wavevectors.", "The remaining notes are on the crystal's structure and ground state.", "Its volume ends 5% smaller than in the measured structure from which it began, which is beyond the usual error.", "The magnetic order is undecided, since the lowest states are too close to rank with confidence.", "The gap depends on the order: in r²SCAN+rVV10 and on the same k-points, another state, with a net moment of 7.0 μB per formula unit, has a gap that is 0.07 eV narrower."]}, "run_times": {"this_property": ["Drawing of randomly displaced supercells: 2 s on 4 vCPUs (AMD EPYC).", "r²SCAN+rVV10 single point, 56 runs (spin-polarised): from 70 s (78 atoms, 12 k-points) to 7.1 min (130 atoms, 12 k-points) on 16 vCPUs (AMD EPYC), summing to 3.5 h.", "r²SCAN+rVV10 single point, 2 runs (130 atoms, 24 k-points, spin-polarised): 6.0 to 6.2 min each on 32 vCPUs (AMD EPYC).", "phono3py and FourPhonon, phonon Boltzmann transport with three-phonon scattering and randomly sampled four-phonon processes, after a fit of force constants to given forces (26 atoms, 225 three-phonon q-points): 3.4 min on 16 vCPUs (AMD EPYC).", "Together these used 64 vCPU-hours."]}}